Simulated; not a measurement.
{"formula": "SrAg2HfF8", "space_group": "Pmmm", "property": "electric field gradients and quadrupole couplings", "method": {"name": "r²SCAN", "program": "dft", "known_error": "In our tests on 74 crystals, 83 quadrupole couplings of various elements lay typically 10% from the measured ones, and within 25% four times in five, though small ones can be far off."}, "notes": ["The gradients are for atoms at rest. Vzz is the tensor's principal value of largest size. A coupling is the size of eQVzz/h, for the isotope's tabulated quadrupole moment Q (Stone, IAEA, INDC(NDS)-0833, 2021). A site's number counts its element's sites in the structure's order.", "Spin–orbit coupling is left out, which can move the gradients at and beside Hf. In our tests it moved some heavy elements' by next to nothing, and Bi's in Bi₂Se₃ by over half.", "The remaining notes are on the crystal's structure and ground state.", "r²SCAN puts Cu's and Ag's filled d levels too high, so such a compound's gap is typically 1 to 2 eV too narrow, and can close."], "caution": "Some of these results are doubtful; see the notes after them.", "values": {"sites": {"Ag": {"Vzz_1e21_V_per_m2": 4.33, "asymmetry": 0.44}, "Sr": {"Vzz_1e21_V_per_m2": 6.97, "asymmetry": 0.84, "isotope": "87Sr", "quadrupole_coupling_size_MHz": 51.4, "highest_NQR_line_MHz": 8.05}, "Hf": {"Vzz_1e21_V_per_m2": 24.7, "asymmetry": 0.91, "Vzz_axis": "along a", "isotope": "177Hf", "quadrupole_coupling_size_MHz": 2015, "highest_NQR_line_MHz": 393}, "F1": {"Vzz_1e21_V_per_m2": -2.07, "asymmetry": 0.75}, "F2": {"Vzz_1e21_V_per_m2": 5.99, "asymmetry": 0.69}, "F3": {"Vzz_1e21_V_per_m2": 4.33, "asymmetry": 0.19}}}, "structure": {"cell": {"a": 3.805, "b": 5.875, "c": 7.804}, "sites": [["Ag", "2q", 0, 0, 0.2442], ["Sr", "1f", 0.5, 0.5, 0], ["Hf", "1h", 0.5, 0.5, 0.5], ["F", "2m", 0, 0.251, 0], ["F", "2n", 0, 0.3059, 0.5], ["F", "4v", 0.5, 0.2862, 0.2919]], "relaxed_in": "r²SCAN", "starting_structure": "a calculated one from the Alexandria database"}, "ground_state": {"method": "r²SCAN", "program": "dft", "energy_above_hull_meV_per_atom": 74, "magnetic_order": "none"}, "notes_on_the_results": {"notes": ["Where the asymmetry is near 1, Vzz's sign and axis say little."]}, "run_times": {"this_property": ["r²SCAN single point with electric field gradients (12 atoms, 240 k-points): 15 s on 4 vCPUs (AMD EPYC)."]}}